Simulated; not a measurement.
{"formula": "BaTcO4Br", "space_group": "C2/m", "property": "refractive index and optical absorption", "method": {"name": "r²SCAN+rVV10 by independent particles, moved to HSE06's gap, without excitons, local fields, phonons or spin–orbit coupling", "program": "dft", "known_error": "In our tests on 54 crystals with direct gaps over 1.2 eV, it missed the refractive index measured below the gap by 3% on average, while Abbe numbers were about a quarter too high, and absorption near the edge was often only half the measured."}, "notes": ["The onsets share the error of HSE06's gap. In our tests on 25 oxides of early transition metals to which it gave 2 to 4 eV, HSE06 missed the measured gap, mostly an edge of absorption, by 0.4 eV on average, and was usually too wide.", "Coordinates of k are in the reciprocal axes of the conventional cell.", "The remaining notes are on the crystal's structure and ground state.", "The gap in r²SCAN+rVV10 is typically 20 to 30% too narrow, by our tests."], "values": {"refractive_index_at_long_wavelengths": 1.93, "electronic_permittivity": 3.72, "refractive_index_at_589_nm": 2.05, "refractive_index_at_589_nm_by_polarisation": {"along b": 2.0, "nearly perpendicular to the ab plane": 2.04, "at 3° from a": 2.1}, "birefringence_at_long_wavelengths": 0.088, "birefringence_at_589_nm": 0.099, "abbe_number": null, "onset_of_direct_absorption_at_1_per_μm_eV": 2.31, "onset_above_band_gap_eV": 0.19, "onset_of_direct_absorption_at_10_per_μm_eV": 2.73, "direct_absorption_at_589_nm_per_μm": 0, "efficiency_of_an_ideal_solar_cell_0.5_μm_thick_by_direct_absorption_percent": 12.2}, "structure": {"cell": {"a": 11.041, "b": 8.033, "c": 7.466, "beta": 102.29}, "sites": [["Ba", "4i", 0.2203, 0, 0.1466], ["Tc", "4i", 0.3706, 0, 0.7485], ["O", "4i", 0.2984, 0, 0.5227], ["O", "4i", 0.4733, 0, 0.236], ["O", "8j", 0.1682, 0.3285, 0.1372], ["Br", "4i", 0.0439, 0, 0.7524]], "relaxed_in": "r²SCAN+rVV10", "starting_structure": "a calculated one from the Alexandria database"}, "ground_state": {"method": "r²SCAN+rVV10", "program": "dft", "energy_above_hull_meV_per_atom": 55, "magnetic_order": "none"}, "notes_on_the_results": {"notes": ["Every transition is moved up by 0.70 eV, which makes the least direct gap 2.25 eV, as in HSE06. The band gap in HSE06 is 2.12 eV, and without phonons nothing is absorbed between the two.", "The transition across r²SCAN+rVV10's least direct gap, at a point near k = (0.54, 0.3, 0.03), is forbidden or nearly so: its Kane energy 2|p|²/m is under 0.01 eV. The first transition at that point whose mean Kane energy is 1 eV or more lies 2.90 eV higher.", "Some polarisation reaches 1 per μm at 2.25 eV, and at 2.66 eV all of them do, a spread of 0.41 eV. The first polarisation lies perpendicular to the ab plane and the last at 11° from a, 76° apart. In between, the strongest absorption falls back to 1.1 per μm, at 2.54 eV.", "Up to 9 eV, the mean ε₂, smoothed by 0.1 eV, has peaks of 1.4 at 2.9 eV, 7.1 at 5.1 eV, 4.0 at 5.8 eV and 4.3 at 7.8 eV.", "The mean index rises by 0.1477 from 656 to 486 nm, for an Abbe number of 7.1, which doesn't count, since the crystal absorbs at or near those wavelengths.", "Sunlight (AM1.5G) offers 12.2 mA/cm² above the band gap of 2.12 eV, of which a film 500 nm thick on a mirror, with no reflection at its front, absorbs 7.4 by direct transitions. With only the radiative loss of a perfect absorber with that gap, a film's efficiency would be 12.2%."]}, "run_times": {"this_property": ["HSE06 single point with band energies (14 atoms, 48 k-points, bands at 6 k-points): 27 s on 16 vCPUs (Intel Xeon).", "r²SCAN+rVV10 single point with independent-particle optics (14 atoms, 48 k-points, 137 bands, k·p interpolation between the k-points): 59 s on 4 vCPUs (Intel Xeon).", "r²SCAN+rVV10 single point with independent-particle optics (14 atoms, 48 k-points, 1 k-point for the optics, 44 empty bands): 46 s on 4 vCPUs (Intel Xeon).", "Together these used 14 vCPU-minutes."]}}